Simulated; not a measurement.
{"formula": "CaNbSi2O7", "space_group": "C2", "property": "piezoelectric response", "method": {"name": "r²SCAN, from the Berry phases and stresses of strained cells, the Born charges and the vibrations at Γ, at 0 K, with those charges from Berry phases, and with the electronic permittivity in HSE06, in its magnetic order", "program": "dft", "known_error": "In our tests of r²SCAN on three crystals like wurtzite, d₃₃ was 2 to 20% from the measured one, and a soft crystal's coefficients, or those whose electrons' and atoms' parts largely cancel, can be much further off; none of those tests was on a magnet."}, "notes": ["Perturbation theory here doesn't take r²SCAN with spin, so the electronic permittivity, on which k² and g rest in part, is HSE06's. In our tests HSE06's electronic permittivity was 5% below the measured one in MnO, and 7 to 25% below PBEsol+U's in four oxides.", "The coefficients are the independent ones of one domain, in Voigt's notation, with x along a and y in the plane of a and b. e is for a held strain, and d for a free crystal. Both change sign in the inverted crystal.", "The remaining notes are on the crystal's structure and ground state.", "r²SCAN can choose the wrong magnetic order, or give one to a crystal that really has none."], "caution": "The crystal's structure or ground state is in some doubt; see the notes after the results.", "values": {"largest_longitudinal_e_C_per_m2": 0.59, "largest_longitudinal_d_pC_per_N": 4.4, "largest_shear_d_pC_per_N": 9.7, "size_of_hydrostatic_d_pC_per_N": 1.5, "largest_longitudinal_g_mV_m_per_N": 43.8, "largest_thickness_coupling_k2_percent": 1.6, "largest_shear_thickness_coupling_k2_percent": 4.6, "largest_clamped_film_e31f_C_per_m2": 0.73, "largest_harvesting_figure_GPa": 4.6, "e_C_per_m2": {"e14": 0.31, "e16": 0.3, "e21": -0.18, "e22": -0.21, "e23": -0.2, "e25": 0.15, "e34": -0.53, "e36": 0.07}, "d_pC_per_N": {"d14": 3.0, "d16": 3.4, "d21": 0.1, "d22": -1.4, "d23": -0.3, "d25": 2.2, "d34": -8.6, "d36": 4.4}, "elastic_constants_GPa": {"C11": 297, "C12": 104, "C13": 116, "C22": 204, "C23": 134, "C33": 195, "C44": 74.5, "C55": 95.5, "C66": 66.1, "C15": -21.8, "C25": 39.8, "C35": 8.7, "C46": 25.7}}, "structure": {"cell": {"a": 6.786, "b": 8.62, "c": 4.635, "beta": 100.37}, "sites": [["Ca", "2a", 0, 0, 0], ["Nb", "2a", 0, 0.6116, 0], ["Si", "4c", 0.2139, 0.2865, 0.4191], ["O", "2b", 0, 0.2257, 0.5], ["O", "4c", 0.126, 0.7954, 0.2796], ["O", "4c", 0.189, 0.4469, 0.2357], ["O", "4c", 0.2271, 0.6457, 0.7896]], "relaxed_in": "r²SCAN", "starting_structure": "a calculated one from the Open Quantum Materials Database"}, "ground_state": {"method": "r²SCAN", "program": "dft", "energy_above_hull_meV_per_atom": 44, "magnetic_order": "ferromagnetic", "kind_of_order_is_decided_in_this_method": false}, "notes_on_the_results": {"notes": ["The longitudinal e is largest in size along (x, y, z) = (−0.22, 0.63, 0.75), at −0.59 C/m². Of that, −0.02 comes from the electrons with the atoms held, and −0.57 from the atoms' shifts, to which the vibration at 100 cm⁻¹ (79% Ca and 10% Nb, by kinetic energy) gives −0.50.", "A plate's most nearly longitudinal thickness vibration has a coupling k² of up to 1.6%, with the plate's normal along (x, y, z) = (−0.24, 0.64, 0.73). Along it, the static permittivity with the cell held is 11.0, and the stiffness against stretching is 216 GPa. A shear thickness vibration's k² is up to 4.6%, with the normal along (x, y, z) = (−0.27, 0.00, 0.96). Its motion is along (x, y, z) = (0.00, 1.00, 0.00), with an e of 0.57 C/m² in size and a stiffness at zero field of 60.5 GPa. The static permittivity along that normal is 12.4.", "In a film that its substrate holds in the plane, the transverse coefficient e₃₁,f, which is the charge on its faces for a stretch in the plane, is up to 0.73 C/m² in size, with the film's normal along (x, y, z) = (−0.58, 0.37, 0.73). With that normal, e₃₁,f is +0.73 C/m² for a stretch along (x, y, z) = (−0.33, 0.71, −0.62), against −0.02 for one across that. Of the +0.73, −0.02 comes from the electrons with the atoms held, and +0.75 from the atoms' shifts, to which the vibration at 100 cm⁻¹ (79% Ca and 10% Nb, by kinetic energy) gives +0.98. The harvesting figure e₃₁,f²/ε is up to 4.6 GPa, with the normal along (x, y, z) = (−0.51, 0.43, 0.74), where the film's relative permittivity is 13.1.", "In size, the largest longitudinal d is 4.4 pC/N, along (x, y, z) = (−0.25, 0.62, 0.74). The largest voltage coefficient g of a plate with electrodes on its faces, which is d over the free crystal's permittivity, both along its normal, is 43.8 mV m/N, along (x, y, z) = (−0.17, 0.68, 0.71). The largest shear coefficient of any cut is 9.7 pC/N in size, with the field along (x, y, z) = (−0.27, 0.00, 0.96), and the shear in a plane that contains the field. The hydrostatic coefficient, which is the polarisation that an equal pressure on all sides gives, is 1.5 pC/N in size. For a field along the polar axis, in whichever sense gives the larger result, the least of the three principal strain coefficients is −1.1 pC/N.", "For comparison, the crystal was relaxed again and calculated wholly in PBEsol, with a U of 3.5 eV on Nb. Its volume there is the same. Its gap on the k-mesh is then 2.05 eV. That gives a largest longitudinal e of 0.51 C/m² and d of 4.4 pC/N. That relaxation, and any run in PBEsol with phonons or Berry phases, count in this record's times, but not in its values.", "The remaining notes are on the crystal's structure and ground state.", "The magnetic order is undecided, since the lowest states are too close to rank with confidence.", "The gap depends on the order: in r²SCAN and on the same k-points, another state, with opposed spins and no net moment, has a gap that is 0.15 eV wider.", "Without a U, the gap in r²SCAN of a compound with moments on an open d shell can be several times too narrow."]}, "run_times": {"this_property": ["r²SCAN finite-difference Γ-point phonons with their ground state (11 atoms, 200 k-points, spin-polarised): 6.5 min on 16 vCPUs (Intel Xeon).", "r²SCAN single point with Berry-phase polarisation, 43 runs (11 atoms, spin-polarised): from 16 s (392 k-points) to 71 s (810 k-points) on 16 vCPUs (Intel Xeon), summing to 28 min.", "HSE06 single point (11 atoms, 75 k-points, spin-polarised): 41 s on 16 vCPUs (Intel Xeon).", "HSE06 DFPT permittivity and Born charges with their ground state (11 atoms, 75 k-points, further k-points of its own for the field's response, spin-polarised): 2.7 min on 32 vCPUs (Intel Xeon).", "PBEsol+U single point, 5 runs (11 atoms, spin-polarised): from 9 s (48 k-points, light settings) to 49 s (324 k-points) on 4 vCPUs (Intel Xeon), summing to 97 s.", "PBEsol+U search for the lowest filling of the orbitals, 2 runs (11 atoms, 24 k-points, spin-polarised, light settings): 11 to 44 s each on 4 vCPUs (Intel Xeon).", "PBEsol+U relaxation (11 atoms, 75 k-points, spin-polarised, 6 steps): 30 s on 4 vCPUs (Intel Xeon).", "PBEsol+U single point with band energies, 3 runs (11 atoms, 324 k-points, spin-polarised): from 10 s (bands at 115 k-points) to 18 s (bands at 32 k-points) on 16 vCPUs, summing to 42 s.", "PBEsol+U DFPT Γ-point phonons, permittivity and Born charges with their ground state (11 atoms, 120 k-points, further k-points of its own for the field's response, spin-polarised): 85 s on 16 vCPUs (Intel Xeon).", "PBEsol+U single point with Berry-phase polarisation, 9 runs (11 atoms, 150 k-points, spin-polarised): 25 to 76 s each on 4 vCPUs (Intel Xeon), summing to 6.0 min.", "Together these used 12 vCPU-hours."]}}